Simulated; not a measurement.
{"step": "H in the O vacancy → the vacancy + H on a nearby anion, in a cell of charge +1", "site": "a vacancy of O", "place": "0.5 Å into the amorphous InGaZnO₄ from interface 2, amorphous InGaZnO₄ over amorphous SiO₂", "stack": "amorphous SiO₂ on amorphous InGaZnO₄ (model 2)", "series": ["the reactions of one O vacancy (at O101, a vacancy of O) in a stack of amorphous SiO₂ on amorphous InGaZnO₄ (model 2), by the reagent", "the step H in the O vacancy → the vacancy + H on a nearby anion, in a cell of charge +1, at the O vacancy of amorphous SiO₂ in a stack of amorphous SiO₂ on amorphous InGaZnO₄ (model 2), by its depth at interface 2, amorphous InGaZnO₄ over amorphous SiO₂"], "model": "The clean cell has 245 atoms and is 11.0 × 11.0 Å in the plane. It repeats 14 Å of amorphous InGaZnO₄ and 13 Å of amorphous SiO₂, with no vacuum. The periodic stack has 14 Å of amorphous InGaZnO₄ and 13 Å of amorphous SiO₂, with two abrupt interfaces and no hydrogen. Both glasses were melted and quenched together, with walls to keep their cations from mixing, on the learned potential NEP89, and then annealed on the learned potential PET-MAD, while a restraint kept the layers from polarising along the normal. This one was chosen from 8 that r²SCAN relaxed, by their energies, gaps, built-in fields and odd coordinations. r²SCAN aged it by keeping whichever of 280 local disturbances lowered it, and relaxed its atoms and its period at a fixed area. It is one model of many possible local structures.", "method": "Plane-wave PAW DFT in our DFT code, with waves that fade out about a cutoff of 510 eV and end at 561, the one k-point (¼, ¼, ¼) and 0.01 eV of Gaussian smearing. A model of springs sketched routes for this step, with its possible partners and the sides from which they meet. A learned potential followed those, and proposed 4 routes. The meta-GGA r²SCAN took a single point at each one's top, and relaxed the ends of the lowest 2, with all atoms free in a fixed lattice. It ran a climbing-image nudged elastic band of five inner images on 1 of them. The screened hybrid HSE06 then relaxed that route's ends and band again. The values in the double range-separated hybrid HISS are single points on HSE06's structures. A charge's periodic images are removed by this study's own solution of Komsa and Pasquarello's model for layered dielectrics. A band edge is the bulk's in the same functional, lined up by the potential in its layer. Every functional's start, top and end were solved with a search for lower electronic states. This is one step at one site of one model, and another mechanism can be lower. The energies have no vibrations, tunnelling or temperature.", "known_errors": "Against 10 measured activation energies of H₂'s reaction with dangling bonds and of the H's loss, with zero-point terms, HSE06 was 0.35 eV off on average (16% of their size). That missed our marks, but beat predicting no change between like cases. The others' mean misses were: HISS 0.36 eV (17%), r²SCAN 0.39 eV (18%). At the Si and Ge of a channel, its barriers counted from H₂ in the gas were on average 0.33 eV too low (21%), and its energies to free an H atom 0.48 eV too high (18%). Some of the measured barriers count from H₂ dissolved in the oxide, which could move that first error by 0.1 eV (6%) either way. Those are all in Si, SiGe, SiC or SiO₂, and no other material's, passivant's or step's energy was checked. In 162 cases drawn at random, a wider search from another seed found a top over 0.1 eV lower in r²SCAN for 11, by up to 1.05 eV (65% of its barrier). In 124 cases, VASP's r²SCAN barrier on the same structures differed by 0.01 eV on average (0.9%).", "notes": ["In HSE06 and r²SCAN an atom over 5 Å away moves by over 0.4 Å between the ends, so the energies may include a change in the stack itself."], "conventions": "The reaction energy is the end's less the start's. Each is this route's own local minimum, with the reactants or the products side by side, and their lowest form can lie well under it. Atoms keep their numbers in the clean stack, but for added ones and the site's own H, which follow those, and z runs across the layers. Each near atom is given in one periodic image, so a bond may cross the cell's edge. An IAO charge is an atom's charge in our DFT code's intrinsic atomic orbitals. This thin cell's gap is wider than the bulk's, so it can hold a carrier on atoms that it would leave in a thick layer.", "bonds_in_HSE06": {"broken": ["In39–O84", "Si161–H246"], "formed": ["In39–Si161", "O100–H246"]}, "barrier_eV": {"HSE06": 1.06, "HISS": 1.27, "r²SCAN": 1.06}, "reverse_barrier_eV": {"HSE06": 0.43, "HISS": 0.5, "r²SCAN": 0.37}, "reaction_energy_eV": {"HSE06": 0.62, "HISS": 0.77, "r²SCAN": 0.69}, "agreement_of_the_functionals": {"spread_of_the_barrier": "0.21 eV, or 20% of HSE06's barrier", "all_give_the_reaction_energy_one_sign": true}, "paths": {"HSE06": {"distance_along_it_angstrom": [0.0, 1.2, 2.17, 2.99, 3.93, 4.62, 5.22], "uncorrected_energy_eV": [0.0, 0.07, 1.04, 1.0, 0.81, 0.58, 0.53], "lengths_angstrom": {"In31–H246": [2.72, 2.87, 2.65, 2.6, 2.85, 3.0, 3.0], "In39–O84": [2.13, 2.13, 2.15, 2.19, 2.36, 2.64, 2.7], "In39–Si161": [3.85, 4.03, 3.95, 3.63, 3.17, 2.83, 2.76], "O100–H246": [2.39, 2.1, 1.15, 1.0, 0.97, 0.98, 0.98], "Si161–H246": [1.47, 1.46, 1.9, 2.2, 2.45, 2.61, 2.67]}}, "r²SCAN": {"distance_along_it_angstrom": [0.0, 1.3, 2.3, 3.0, 3.8, 4.51, 5.22], "uncorrected_energy_eV": [0.0, 0.09, 1.04, 1.02, 0.9, 0.67, 0.6], "lengths_angstrom": {"In31–H246": [2.68, 2.84, 2.63, 2.59, 2.77, 2.96, 2.98], "In39–O84": [2.15, 2.14, 2.17, 2.21, 2.33, 2.54, 2.62], "In39–Si161": [3.79, 3.96, 3.86, 3.6, 3.21, 2.89, 2.79], "O100–H246": [2.41, 2.11, 1.14, 1.01, 0.97, 0.98, 0.98], "Si161–H246": [1.47, 1.46, 1.92, 2.18, 2.41, 2.58, 2.65]}}}, "hydrogen's_vibrations_in_r²SCAN": {"moving_atoms_with_all_others_held": ["H246"], "harmonic_modes_per_cm": {"start": [738, 857, 2214], "top": [237, 976, 1241], "end": [670, 1134, 3285]}, "note": "The top's unstable mode needs atoms that are held here, so it isn't among these, and the top's zero-point term keeps a mode too many.", "zero_point_energy_to_add_eV": {"barrier": {"H": -0.084, "D": -0.059}, "reverse_barrier": {"H": -0.163, "D": -0.116}, "reaction_energy": {"H": 0.079, "D": 0.056}}}, "rates": {"about": "Estimates as (kT/h) exp(−barrier/kT), with any zero-point term above, and with no entropy or tunnelling. They are for atoms that already lie as at that end, so the supply of a reactant isn't in them. A barrier under 0.15 eV has none, nor has a path with no top between its ends, or an end that is held or that lies over a dip. The isotope ratio is from the harmonic partition functions of the modes above. An error of 0.1 eV is a factor of 18 at 125 °C, and of 6 at 400 °C.", "forward at 125 °C": {"log10_per_second": {"HSE06": 0.6, "HISS": -2.1, "r²SCAN": 0.6}, "spread_in_decades": 2.7, "rate_over_that_with_D_for_every_moving_H": 1.8}, "forward at 400 °C": {"log10_per_second": {"HSE06": 5.8, "HISS": 4.3, "r²SCAN": 5.8}, "spread_in_decades": 1.5, "rate_over_that_with_D_for_every_moving_H": 1.3}, "reverse at 125 °C": {"log10_per_second": {"HSE06": 9.5, "HISS": 8.7, "r²SCAN": 10.3}, "spread_in_decades": 1.6, "rate_over_that_with_D_for_every_moving_H": 3.4}, "reverse at 400 °C": {"log10_per_second": {"HSE06": 11.1, "HISS": 10.6, "r²SCAN": 11.6}, "spread_in_decades": 1.0, "rate_over_that_with_D_for_every_moving_H": 1.9}}, "electrons_in_HSE06": {"gap of amorphous InGaZnO₄, eV": 2.62, "start": {"iao_charges": {"H246": -0.2, "Si161": 1.56, "In31": 1.23, "In39": 1.23, "O100": -0.94}, "localised orbitals over the valence edge of amorphous InGaZnO₄": [{"eV": -0.7, "spin": "both", "filling": 1.0, "largest_shares": {"O100": 0.52}}]}, "top": {"iao_charges": {"H246": 0.19, "Si161": 1.09, "In31": 1.23, "In39": 1.22, "O100": -0.83}, "localised orbitals over the valence edge of amorphous InGaZnO₄": [{"eV": 1.15, "spin": "both", "filling": 1.0, "largest_shares": {"Si161": 0.28, "H246": 0.26, "O100": 0.12, "O137": 0.07}}]}, "end": {"iao_charges": {"H246": 0.39, "Si161": 1.24, "In31": 1.23, "In39": 0.9, "O100": -0.81}, "localised orbitals over the valence edge of amorphous InGaZnO₄": [{"eV": 0.16, "spin": "both", "filling": 1.0, "largest_shares": {"Si161": 0.33, "In39": 0.15, "O137": 0.1, "O236": 0.07}}]}}, "ends_in_HSE06": {"start": [{"atom": "H246", "bonds_angstrom": {"Si161": 1.47}}, {"atom": "Si161", "bonds_angstrom": {"H246": 1.47, "O201": 1.61, "O137": 1.642, "O223": 1.644}, "bond_angles_degrees": [103.0, 106.9, 107.0, 107.2, 116.4, 116.7]}, {"atom": "In31", "bonds_angstrom": {"O100": 2.074, "O68": 2.147, "O124": 2.152, "O217": 2.164, "O227": 2.232, "O198": 2.375}}, {"atom": "In39", "bonds_angstrom": {"O70": 2.047, "O236": 2.057, "O84": 2.134, "O68": 2.235, "O231": 2.25}}, {"atom": "O100", "bonds_angstrom": {"Si162": 1.596, "In31": 2.074}, "bond_angles_degrees": [124.5]}], "end": [{"atom": "H246", "bonds_angstrom": {"O100": 0.978}}, {"atom": "Si161", "bonds_angstrom": {"O223": 1.664, "O137": 1.667, "O201": 1.684, "In39": 2.761}, "bond_angles_degrees": [86.4, 99.3, 100.1, 111.0, 118.6, 141.3]}, {"atom": "In31", "bonds_angstrom": {"O68": 2.087, "O124": 2.098, "O217": 2.127, "O227": 2.156, "O198": 2.287, "O100": 2.474}}, {"atom": "In39", "bonds_angstrom": {"O70": 2.095, "O236": 2.115, "O68": 2.296, "O231": 2.297, "Si161": 2.761}}, {"atom": "O100", "bonds_angstrom": {"H246": 0.978, "Si162": 1.663, "In31": 2.474}, "bond_angles_degrees": [112.3, 113.8, 119.4]}]}, "near_atoms_in_HSE06_angstrom": {"start": {"H246": [-0.1, -0.67, 1.2], "O100": [0.39, 1.07, -0.36], "Si161": [-0.96, -1.74, 0.69], "Si162": [0.97, 1.3, -1.83], "In31": [1.38, 1.61, 1.38], "O201": [-0.97, -1.97, -0.91], "O223": [-2.51, -1.37, 1.12], "O124": [3.02, 0.42, 0.64], "O216": [2.36, 0.47, -2.0], "O114": [0.0, 0.8, -3.02], "O217": [-0.54, 2.38, 2.02], "O137": [-0.32, -3.09, 1.37], "Si159": [3.53, 0.37, -0.92], "Si173": [-2.17, -1.97, -2.01], "O196": [1.44, 2.84, -2.04], "O198": [0.86, 3.69, 0.37], "O68": [1.65, 0.7, 3.31], "O232": [-1.59, -1.3, -3.33], "Si141": [-0.57, 3.74, 1.13], "Zn43": [3.33, -1.03, 1.92], "Zn42": [1.73, -3.46, 1.46], "O236": [2.1, -2.18, 2.98], "In39": [0.71, -1.16, 4.11], "O227": [2.49, 3.16, 2.53], "Zn53": [3.54, 1.9, 3.61], "O84": [1.93, -0.47, 5.71]}, "top, those over 0.1 Å from the start": {"H246": [0.0, 0.0, 0.0], "Si161": [-0.87, -1.61, 0.52], "In31": [1.4, 1.7, 1.47], "O201": [-1.21, -2.43, -0.88], "O223": [-2.44, -1.25, 1.07], "O137": [-0.23, -2.86, 1.46], "Si173": [-2.3, -2.1, -2.03], "Zn43": [3.39, -0.94, 1.95], "Zn42": [1.74, -3.32, 1.5], "O236": [2.2, -2.09, 3.06], "O227": [2.48, 3.27, 2.56], "Zn53": [3.48, 2.06, 3.72]}, "end, those over 0.1 Å from the start": {"H246": [-0.11, 0.16, -0.6], "O100": [0.32, 1.04, -0.63], "Si161": [-0.96, -1.65, 1.16], "Si162": [1.06, 1.33, -2.09], "In31": [1.48, 1.65, 1.47], "O201": [-0.8, -1.46, -0.5], "O223": [-2.59, -1.38, 1.31], "O124": [2.87, 0.38, 0.55], "O216": [2.38, 0.41, -2.11], "O114": [0.11, 0.95, -3.3], "O217": [-0.52, 2.21, 1.94], "O137": [-0.39, -3.21, 1.33], "Si173": [-1.9, -1.86, -1.69], "O196": [1.58, 2.84, -2.07], "O198": [0.85, 3.51, 0.3], "O232": [-1.3, -1.27, -3.04], "Si141": [-0.59, 3.58, 1.08], "In39": [0.35, -1.1, 3.53], "Zn53": [3.48, 2.0, 3.73]}}, "run_times": ["r²SCAN relaxation in our DFT code (245 atoms): 64 s on 16 vCPUs (AMD EPYC).", "r²SCAN single point with a search for lower states in our DFT code, 4 runs (245 atoms): 119 to 139 s each on 16 vCPUs (AMD EPYC).", "sketches of the reaction's routes from a model of springs: 3 s on 2 vCPUs (AMD EPYC).", "searches for saddles and their ends with a learned potential, and not DFT (245 atoms): 58 s on one shared H100.", "r²SCAN single point in our DFT code, 4 runs (245 atoms): 38 to 62 s each on 16 vCPUs (AMD EPYC).", "r²SCAN relaxation of a reaction's end in our DFT code, 4 runs (245 atoms): 82 to 204 s each on 16 vCPUs (AMD EPYC, Intel Xeon).", "r²SCAN elastic band in our DFT code (245 atoms): 919 s on 16 vCPUs (AMD EPYC).", "HSE06 relaxation in our DFT code (245 atoms): 499 s on 16 vCPUs (AMD EPYC).", "HSE06 single point with a search for lower states in our DFT code, 2 runs (245 atoms): 36 to 39 s each on one H200.", "HSE06 relaxation of a reaction's end in our DFT code, 2 runs (245 atoms): 17 to 18 s each on one H200.", "HSE06 elastic band in our DFT code (245 atoms): 105 s on one H200.", "HSE06 single point with a search for lower states in our DFT code, 2 runs (245 atoms): 39 to 40 s each on one H100.", "HISS single point with a search for lower states in our DFT code, 3 runs (245 atoms): 51 to 67 s each on one H200.", "HISS single point with a search for lower states in our DFT code (245 atoms): 56 s on one H100.", "r²SCAN displacements of hydrogen in our DFT code, 3 runs (245 atoms): 134 to 163 s each on 16 vCPUs (AMD EPYC)."]}